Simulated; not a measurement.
{"formula": "Bi2Ge3Te6", "space_group": "R3m", "property": "surface energy and work function", "of": {"face": "(0 0 0 1)", "terminations": ["Te, with Ge at 1.38 Å, Te at 3.56 Å, Bi at 5.36 Å, Te at 7.49 Å, Bi at 9.59 Å, Te at 11.41 Å, Ge at 13.56 Å, Te at 14.96 Å and Ge at 17.16 Å beneath it as cut", "Te, with Ge at 1.38 Å, Te at 3.58 Å and Ge at 4.98 Å beneath it as cut"]}, "method": {"name": "r²SCAN+rVV10 on a slab", "program": "dft", "known_error": "In our r²SCAN tests, work functions were 0.2 eV too low on average and up to 0.7 (37 faces of 16 crystals), and five elements' mean surface energies within 21% of measurement; compounds' are untested."}, "notes": ["The surface stress is rough: in our test on one face of a metal, it went from 0.8 to 1.9 N/m with the mesh and the thickness.", "Layers, chains or molecules can stay where the learned potential left them, with forces under the limit, so the outer atoms' moves are unsure.", "The cut breaks no bond between nearest neighbours.", "The slab's two sides differ, so its energy and stress are their means, and any pair of numbers is in the order of the terminations.", "The slab is bare and stoichiometric. A learned potential (PET-OMat) chose its cut and starting positions, from which r²SCAN+rVV10 relaxed it, with its middle held. A reconstruction may have been missed, and no other thickness was tried.", "The values leave out spin–orbit coupling.", "The remaining notes are on the crystal's structure and ground state.", "A real form can lie above another if it is made at high pressure or temperature. DFT can also misrank two forms, as r²SCAN puts rutile above anatase, and hcp Co above bcc."], "caution": "Some of these results are doubtful; see the notes after them.", "values": {"mean_surface_energy_J_per_m2": 0.16, "cleavage_energy_meV_per_A2": 19.8, "work_function_eV": null, "mean_tensile_surface_stress_averaged_over_directions_N_per_m": 0.4, "outer_atoms_move_out_from_slab_middle_A": [{"Te": 0.02}, {"Te": 0.0}]}, "structure": {"cell": {"a": 4.242, "c": 64.659}, "sites": [["Bi", "3a", 0, 0, 0], ["Bi", "3a", 0, 0, 0.2679], ["Ge", "3a", 0, 0, 0.4504], ["Ge", "3a", 0, 0, 0.5398], ["Ge", "3a", 0, 0, 0.7281], ["Te", "3a", 0, 0, 0.0831], ["Te", "3a", 0, 0, 0.185], ["Te", "3a", 0, 0, 0.3615], ["Te", "3a", 0, 0, 0.6343], ["Te", "3a", 0, 0, 0.8051], ["Te", "3a", 0, 0, 0.9067]], "relaxed_in": "r²SCAN+rVV10", "starting_structure": "a calculated one from the Materials Project", "slab": {"atoms": 11, "thickness_A": 21.6, "surface_cell": {"a": 4.24, "b": 4.24, "gamma": 120.0}}}, "ground_state": {"method": "r²SCAN+rVV10", "program": "dft", "energy_above_hull_meV_per_atom": 58, "magnetic_order": "none"}, "notes_on_the_results": {"notes": ["The crystal has next to no gap, but the slab has one of 0.26 eV, and its Fermi level is taken at the middle of that. So its levels are unreliable, and aren't given as values.", "Another cut of this face gives 0.28 J/m², as the mean of its two sides.", "The remaining notes are on the crystal's structure and ground state.", "Another structure of this formula, one built by analogy with a form of Ge₃As₂Te₆, in space group R-3m, lies 15 meV per atom below the crystal.", "The ground state's bands, in r²SCAN+rVV10, touch or overlap only slightly, and that functional can close a real gap."]}, "run_times": {"this_property": ["The learned potential PET-OMat, first guess at the structure, which DFT may not use (11 atoms): 10 s on 4 vCPUs (Intel Xeon).", "The learned potential PET-OMat, screening and relaxations of candidate slabs, 3 runs (at most 112 atoms): from 67 s (1 face) to 4.6 min (15 faces) on 16 vCPUs, summing to 7.1 min.", "r²SCAN+rVV10 relaxation in a fixed cell, 6 runs (cell with vacuum): from 51 s (11 atoms, 81 k-points, 4 steps) to 93 min (66 atoms, 10 k-points, 8 steps) on 16 vCPUs (AMD EPYC), summing to 3.1 h.", "r²SCAN+rVV10 single point, 9 runs: from 20 s (11 atoms, 169 k-points, cell with vacuum) to 10 min (22 atoms, 399 k-points) on 16 vCPUs (AMD EPYC), summing to 32 min.", "r²SCAN+rVV10 single point (66 atoms, 21 k-points, cell with vacuum): 15 min on 32 vCPUs (AMD EPYC).", "r²SCAN+rVV10 single point with band energies (11 atoms, 169 k-points, bands at 16 k-points, cell with vacuum): 19 s on 16 vCPUs (AMD EPYC).", "Together these used 69 vCPU-hours.", "These runs were for 6 cuts of its faces together."]}}